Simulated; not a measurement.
{"material": "amorphous SiO₂/largely crystalline HfO₂ with an oxide layer of 50% Na and 50% Tc, at 10.9×10¹⁴ cations/cm²", "family": "thinner and thicker dipole layers between amorphous silica and largely crystalline hafnia", "design": {"dopant": "Na", "codopant": "Tc", "share": 50, "cations": 12}, "added_cations_1e14_per_cm2": {"Na": 5.44, "Tc": 5.44}, "method": "Learned potentials made this structure. NEP89 quenched the two films, and PET-MAD relaxed them, and then, with every mass set to 25 u, melted the middle of the stack at 5000 K, held it at 3200 K for 4.5 ps, cooled it to 1400 K in 9 ps and then to 100 K, and relaxed it. r²SCAN at 500 eV (PAW, Γ point, dipole correction) then relaxed it for up to 12 steps, towards 0.12 eV/Å. Atoms tagged 0 stayed where the potentials put them, and those tagged 2 moved as one body. The undoped stacks' and crystalline oxides' values were calculated beforehand in the DFT code, with the same PAW files. A threshold shift is the vacuum step of a blank, which is the same stack with a layer of HfO₂, less this stack's. In trials with Tc alone, at eight cations a cell, no chain of bonds joined the silica to the hafnia in 8 of 11 cells. The shift of such a cell is that of two separate faces with the oxide between them, and not of a bonded gate stack. The blank's layer has as many cations as this one. What HSE06 adds to the blank is taken from a blank with eight. No cell was tested for whether bonds still join the silica to the hafnia.", "check_against_measurements": "At this dose the method failed its check. With La, Al and Y, mean shifts from the blank were 0.37 V off, where predicting no shift gives 0.29, though the three came out in the measured order. From the stack with no layer, which wasn't the check's zero, they were 0.20 V off. The measured values were interpolated or scaled from other doses, and the other elements and quantities are unchecked at this one. No measured shift was compared for Na. No measured shift was compared for Tc.", "limits": "There is no silicon channel, gate metal or fixed charge, and the layer was put at the interface by hand. The potentials have no explicit long-range electrostatics. PET-MAD's energies favour large dipoles more than r²SCAN's do, so it probably exaggerates differences between layers. The slab's free faces can set its gap. The melt's height is fixed by an assumed volume for each oxide, which the added thickness mostly repeats.", "note": "This is one small glass. Its step scatters from glass to glass by 0.6 to 1.2 V, depending on the layer, so only the mean of many is a prediction. A state's shares are as the DFT code divides it among the atoms, and another division would give other shares.", "zero_of_the_shifts": "The blank only adds HfO₂ to HfO₂, which should shift nothing, yet its vacuum step lies 0.41 ± 0.05 V from that of the stack with no layer, for an unknown cause. So the zero of these shifts is unsure by about that much, and those from the blank were mostly more negative than the measured ones.", "left_out_of_the_mean_because": "the gap was under 0.2 eV", "r2SCAN": {"vacuum_step_hafnia_less_silica_eV": -1.605, "slab_gap_eV": 0.032, "highest_filled_state_shares": {"O": 0.94, "Si": 0.02, "Hf": 0.0, "Tc": 0.01, "Na": 0.03}, "lowest_empty_state_shares": {"O": 0.44, "Si": 0.0, "Hf": 0.03, "Tc": 0.52, "Na": 0.01}, "threshold_shift_V": 0.52, "largest_force_left_eV_per_angstrom": 1.327, "dopants": {"Na": {"effective_coordination_number": 4.4, "oxygen_bond_angstrom": 2.373, "share_of_its_oxygens_on_Si": 0.25, "share_of_its_oxygens_on_Hf": 0.33}, "Tc": {"effective_coordination_number": 4.05, "oxygen_bond_angstrom": 1.724, "share_of_its_oxygens_on_Si": 0.0, "share_of_its_oxygens_on_Hf": 0.4}}, "Si_O_Si_bridges": 48, "oxygens_on_one_Si": 1, "O_O_bonds": 0}, "structure_from_the_learned_potentials": {"cell_angstrom": [10.5, 10.5, 32.0], "elements": "O O O Si O O Si O O Si Si Si O O Si Si O Si O Si O Si Si Si O O Si O Si O O O Si Si O O Si O O Si O O Si O O O O O O O O O O Si O Si Si O O Si O O O O O O O O Si O O O O O O O Hf Hf Hf Hf Hf Hf O Hf O Hf O O O O Hf O Hf O O O Hf O O Hf O O O O O O Hf Hf O O O O Hf Hf O O O O O O O O O O Hf O O O O O Hf Hf Hf Hf O Hf O Hf O O O O O Hf O O O O Tc Tc Tc O O O O O O Na Na O O O Na Tc O Na O Na O O O O O Tc O O O O Na Tc", "tags": "100100001000001110111101111100100010100001000010111100110001100001110101211222212111111212221122221122111111212121212111212221212211222212121221111111111111111111111111111111111111", "positions_angstrom": [[1.008, 10.117, 12.667], [1.394, 6.51, 7.408], [8.62, 4.161, 5.151], [0.532, 6.377, 10.908], [8.257, 10.079, 8.691], [5.277, 7.773, 5.623], [3.845, 8.242, 6.191], [9.301, 0.424, 6.589], [4.946, 8.326, 10.189], [4.896, 7.31, 8.901], [1.675, 0.043, 8.777], [8.517, 4.153, 8.279], [9.757, 8.275, 7.322], [2.667, 0.768, 7.74], [8.436, 10.27, 10.252], [7.057, 2.272, 11.544], [5.419, 2.033, 11.982], [6.628, 7.547, 6.477], [4.358, 5.913, 9.575], [2.437, 0.007, 11.875], [3.876, 2.131, 9.775], [7.543, 8.156, 12.085], [4.367, 3.67, 6.194], [4.638, 8.23, 11.795], [9.92, 9.756, 10.725], [9.935, 5.326, 11.496], [8.334, 5.19, 11.152], [0.685, 7.641, 11.928], [2.022, 5.938, 6.026], [6.277, 7.185, 8.044], [7.425, 9.159, 10.844], [3.202, 4.806, 6.059], [3.911, 0.792, 6.729], [8.727, 9.536, 7.24], [6.389, 2.601, 9.732], [3.847, 7.892, 7.795], [10.381, 9.023, 12.099], [3.892, 2.138, 5.771], [4.679, 3.568, 7.783], [0.535, 7.675, 8.129], [0.061, 2.708, 6.32], [7.552, 1.778, 13.074], [7.195, 4.681, 5.821], [7.486, 8.92, 6.409], [1.434, 8.998, 8.373], [0.747, 5.16, 5.309], [8.936, 8.665, 12.871], [3.81, 9.864, 5.948], [0.017, 7.015, 9.516], [8.184, 1.243, 10.791], [6.023, 8.359, 12.716], [2.893, 1.548, 12.17], [7.202, 4.192, 7.359], [10.064, 4.243, 5.971], [7.667, 6.58, 11.706], [3.556, 5.577, 10.969], [5.148, 2.332, 8.712], [7.341, 6.294, 5.76], [0.371, 0.977, 8.575], [4.0, 2.479, 11.342], [2.168, 10.437, 10.298], [2.702, 7.331, 5.436], [9.688, 4.899, 7.422], [8.979, 2.593, 8.396], [5.714, 4.137, 5.343], [1.958, 5.671, 10.728], [3.821, 4.093, 11.553], [8.237, 5.052, 9.564], [9.943, 1.676, 7.444], [3.991, 6.752, 12.029], [5.21, 1.019, 7.725], [3.642, 9.451, 12.257], [9.873, 0.772, 26.849], [0.932, 9.866, 21.272], [2.655, 1.814, 22.742], [1.124, 3.166, 24.833], [2.876, 4.583, 25.314], [1.124, 1.92, 26.421], [8.129, 7.165, 26.424], [8.091, 8.143, 22.732], [6.376, 4.584, 25.314], [8.198, 3.098, 22.762], [1.437, 2.839, 17.269], [9.714, 0.415, 21.624], [10.29, 6.089, 19.826], [3.592, 8.049, 19.61], [2.863, 1.35, 15.291], [8.135, 8.414, 24.842], [8.552, 4.221, 21.064], [1.125, 5.693, 25.034], [9.876, 9.829, 25.327], [1.127, 8.415, 24.841], [1.389, 8.322, 22.599], [3.078, 9.889, 19.568], [9.88, 8.461, 26.803], [2.875, 8.463, 26.797], [8.125, 1.918, 26.419], [2.873, 3.216, 26.789], [2.811, 4.292, 23.184], [6.338, 0.032, 21.31], [9.874, 3.214, 26.794], [4.624, 0.445, 25.03], [5.267, 8.348, 18.129], [2.004, 7.465, 20.758], [7.886, 9.009, 17.561], [9.821, 4.437, 23.167], [4.445, 2.95, 22.713], [2.578, 0.666, 20.99], [4.627, 5.697, 25.026], [2.971, 9.535, 23.036], [6.373, 3.214, 26.785], [6.415, 7.081, 23.022], [2.873, 9.831, 25.323], [1.467, 3.424, 19.336], [2.88, 6.02, 26.842], [6.356, 3.815, 23.135], [8.127, 0.441, 25.035], [9.794, 9.541, 23.202], [8.211, 9.434, 21.116], [4.406, 4.129, 21.193], [2.875, 0.775, 26.845], [8.144, 6.693, 21.172], [1.123, 0.443, 25.036], [4.622, 3.171, 24.83], [6.374, 9.832, 25.322], [6.448, 9.668, 23.15], [6.377, 6.021, 26.841], [2.583, 4.976, 19.381], [8.131, 3.166, 24.833], [8.127, 5.694, 25.03], [2.91, 5.515, 21.391], [4.678, 7.981, 22.713], [4.623, 1.921, 26.415], [4.628, 7.167, 26.42], [9.876, 6.019, 26.846], [9.876, 4.58, 25.318], [5.037, 9.052, 20.983], [1.127, 7.166, 26.425], [9.871, 1.815, 23.092], [6.378, 8.463, 26.794], [0.276, 0.65, 15.857], [4.626, 8.419, 24.838], [6.372, 0.774, 26.843], [1.028, 3.009, 22.737], [6.759, 4.891, 15.882], [0.412, 9.212, 17.924], [6.315, 0.263, 19.077], [0.989, 4.436, 21.265], [8.621, 2.302, 18.527], [6.325, 9.647, 17.727], [1.344, 1.95, 15.735], [7.148, 2.914, 19.113], [10.111, 7.012, 22.551], [2.9, 6.93, 23.019], [4.479, 6.733, 20.964], [0.122, 6.66, 16.98], [0.714, 1.874, 20.927], [9.766, 1.512, 13.082], [4.85, 2.876, 19.284], [1.447, 8.525, 15.427], [7.778, 1.482, 21.674], [4.834, 1.328, 21.514], [7.584, 3.564, 14.325], [5.333, 4.926, 16.855], [2.849, 2.106, 19.636], [6.289, 5.408, 20.797], [9.157, 0.887, 19.383], [5.781, 0.582, 13.841], [7.62, 3.895, 11.786], [5.688, 5.495, 18.443], [9.852, 3.509, 18.742], [2.692, 7.563, 17.803], [0.718, 2.915, 14.461], [1.17, 7.987, 17.004], [4.724, 3.327, 16.997], [8.419, 1.983, 16.877], [5.859, 10.395, 16.279], [4.18, 5.908, 16.111], [9.316, 8.346, 19.29], [9.641, 5.672, 21.309]]}, "structure_after_r2SCAN": {"cell_angstrom": [10.5, 10.5, 32.0], "elements": "O O O Si O O Si O O Si Si Si O O Si Si O Si O Si O Si Si Si O O Si O Si O O O Si Si O O Si O O Si O O Si O O O O O O O O O O Si O Si Si O O Si O O O O O O O O Si O O O O O O O Hf Hf Hf Hf Hf Hf O Hf O Hf O O O O Hf O Hf O O O Hf O O Hf O O O O O O Hf Hf O O O O Hf Hf O O O O O O O O O O Hf O O O O O Hf Hf Hf Hf O Hf O Hf O O O O O Hf O O O O Tc Tc Tc O O O O O O Na Na O O O Na Tc O Na O Na O O O O O Tc O O O O Na Tc", "tags": "100100001000001110111101111100100010100001000010111100110001100001110101211222212111111212221122221122111111212121212111212221212211222212121221111111111111111111111111111111111111", "positions_angstrom": [[1.034, 10.108, 12.672], [1.394, 6.51, 7.408], [8.62, 4.161, 5.151], [0.517, 6.388, 10.88], [8.257, 10.079, 8.691], [5.277, 7.773, 5.623], [3.845, 8.242, 6.191], [9.301, 0.424, 6.589], [4.953, 8.32, 10.19], [4.896, 7.31, 8.901], [1.675, 0.043, 8.777], [8.517, 4.153, 8.279], [9.757, 8.275, 7.322], [2.667, 0.768, 7.74], [8.403, 10.261, 10.252], [7.008, 2.333, 11.446], [5.412, 2.116, 11.987], [6.628, 7.547, 6.477], [4.363, 5.908, 9.567], [2.449, -0.006, 11.872], [3.895, 2.116, 9.778], [7.532, 8.161, 12.106], [4.367, 3.67, 6.194], [4.639, 8.215, 11.797], [9.886, 9.844, 10.813], [9.936, 5.313, 11.47], [8.333, 5.224, 11.116], [0.662, 7.654, 11.88], [2.022, 5.938, 6.026], [6.277, 7.185, 8.044], [7.41, 9.162, 10.864], [3.202, 4.806, 6.059], [3.911, 0.792, 6.729], [8.727, 9.536, 7.24], [6.384, 2.64, 9.726], [3.847, 7.892, 7.795], [10.372, 9.027, 12.148], [3.892, 2.138, 5.771], [4.679, 3.568, 7.783], [0.535, 7.675, 8.129], [0.061, 2.708, 6.32], [7.629, 1.819, 12.936], [7.195, 4.681, 5.821], [7.486, 8.92, 6.409], [1.434, 8.998, 8.373], [0.747, 5.16, 5.309], [8.925, 8.646, 12.894], [3.81, 9.864, 5.948], [-0.024, 7.022, 9.499], [8.124, 1.262, 10.706], [6.012, 8.304, 12.72], [2.882, 1.548, 12.152], [7.202, 4.192, 7.359], [10.064, 4.243, 5.971], [7.68, 6.605, 11.668], [3.532, 5.591, 10.944], [5.148, 2.332, 8.712], [7.341, 6.294, 5.76], [0.371, 0.977, 8.575], [3.977, 2.495, 11.341], [2.155, 10.442, 10.298], [2.702, 7.331, 5.436], [9.688, 4.899, 7.422], [8.979, 2.593, 8.396], [5.714, 4.137, 5.343], [1.94, 5.695, 10.666], [3.756, 4.101, 11.531], [8.238, 5.087, 9.532], [9.943, 1.676, 7.444], [3.958, 6.752, 12.015], [5.21, 1.019, 7.725], [3.648, 9.444, 12.234], [9.038, 0.312, 26.217], [0.178, 9.57, 20.715], [1.85, 1.397, 22.06], [0.289, 2.705, 24.201], [2.041, 4.122, 24.682], [0.288, 1.46, 25.789], [7.294, 6.704, 25.792], [7.173, 7.747, 22.112], [5.541, 4.123, 24.681], [7.369, 2.639, 22.129], [1.073, 2.929, 16.669], [8.897, -0.024, 20.957], [9.427, 5.585, 19.136], [2.591, 7.708, 18.944], [2.428, 1.18, 14.969], [7.3, 7.954, 24.209], [7.796, 3.743, 20.414], [0.29, 5.233, 24.402], [9.041, 9.368, 24.695], [0.292, 7.954, 24.208], [0.532, 7.972, 21.992], [2.111, 9.553, 18.768], [9.044, 8.001, 26.171], [2.04, 8.003, 26.165], [7.29, 1.457, 25.787], [2.038, 2.755, 26.157], [1.966, 3.867, 22.551], [5.474, -0.375, 20.624], [9.039, 2.753, 26.162], [3.789, -0.016, 24.398], [4.324, 7.896, 17.544], [1.101, 7.142, 20.148], [6.924, 8.377, 16.852], [8.971, 3.973, 22.539], [3.621, 2.573, 22.061], [1.808, 0.348, 20.233], [3.792, 5.237, 24.394], [2.144, 9.103, 22.503], [5.538, 2.754, 26.153], [5.519, 6.667, 22.31], [2.038, 9.371, 24.691], [0.661, 3.119, 18.714], [2.045, 5.56, 26.21], [5.548, 3.395, 22.488], [7.292, -0.019, 24.402], [8.969, 9.036, 22.524], [7.337, 8.987, 20.476], [3.598, 3.811, 20.587], [2.039, 0.314, 26.213], [7.391, 6.271, 20.605], [0.288, -0.018, 24.404], [3.787, 2.71, 24.198], [5.539, 9.372, 24.69], [5.604, 9.229, 22.484], [5.542, 5.56, 26.209], [1.758, 4.688, 18.81], [7.296, 2.705, 24.2], [7.292, 5.234, 24.398], [2.085, 5.164, 20.79], [3.771, 7.634, 22.069], [3.788, 1.46, 25.783], [3.793, 6.707, 25.788], [9.04, 5.558, 26.214], [9.041, 4.12, 24.686], [3.983, 8.805, 20.368], [0.292, 6.705, 25.793], [9.063, 1.354, 22.424], [5.543, 8.002, 26.162], [-0.042, 0.492, 15.924], [3.791, 7.959, 24.206], [5.537, 0.314, 26.211], [0.216, 2.575, 22.098], [7.082, 4.557, 15.681], [-0.798, 8.025, 17.003], [5.555, -0.274, 18.437], [0.149, 4.078, 20.666], [7.897, 1.66, 17.801], [5.428, 9.125, 17.077], [0.905, 1.755, 15.4], [6.487, 2.345, 18.426], [9.462, 6.437, 21.892], [2.054, 6.537, 22.396], [3.596, 6.434, 20.28], [-0.245, 5.563, 15.812], [-0.088, 1.543, 20.231], [9.872, 1.649, 12.093], [4.041, 2.873, 18.489], [0.66, 7.915, 14.671], [6.935, 1.036, 21.042], [4.047, 0.999, 20.835], [8.438, 3.545, 14.167], [5.494, 4.688, 16.31], [2.096, 1.846, 18.959], [5.44, 5.13, 20.386], [8.418, 0.312, 18.772], [5.798, 1.059, 14.066], [7.613, 3.926, 11.72], [5.517, 5.113, 17.983], [9.161, 2.864, 17.821], [1.832, 7.039, 17.117], [0.116, 2.546, 14.104], [0.36, 7.126, 16.126], [4.717, 3.161, 16.167], [7.54, 1.142, 16.222], [4.96, 9.937, 15.674], [4.634, 5.846, 15.444], [8.25, 7.701, 18.666], [8.86, 5.204, 20.681]]}, "run_times": ["melt and quench of 2 cells with the learned potential PET-MAD, 64 runs (180 atoms): 3,535 to 6,091 s each on 4 vCPUs (AMD EPYC).", "r²SCAN relaxation, 128 runs (180 atoms): 208 to 1,401 s each on 16 vCPUs (AMD EPYC, Intel Xeon).", "HSE06 single point (180 atoms): 2,008 s on 16 vCPUs (AMD EPYC)."]}